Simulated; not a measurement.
{"material": "amorphous SiO₂/largely crystalline HfO₂ with an oxide layer of 75% Lu and 25% Ca", "family": "dipole layers between amorphous silica and largely crystalline hafnia", "design": {"dopant": "Ca", "codopant": "Lu", "share": 75}, "added_cations_1e14_per_cm2": {"Ca": 1.81, "Lu": 5.44}, "method": "Learned potentials made this structure. NEP89 quenched the two films, and PET-MAD relaxed them, and then, with every mass set to 25 u, melted the middle of the stack at 5000 K, held it at 3200 K for 4.5 ps, cooled it to 1400 K in 9 ps and then to 100 K, and relaxed it. r²SCAN at 500 eV (PAW, Γ point, dipole correction) then relaxed it for up to 12 steps, towards 0.12 eV/Å. Atoms tagged 0 stayed where the potentials put them, and those tagged 2 moved as one body. The undoped stacks' and crystalline oxides' values were calculated beforehand in the DFT code, with the same PAW files. A threshold shift is the vacuum step of a blank, which is the same stack with a layer of HfO₂, less this stack's.", "check_against_measurements": "This method missed its check: for six elements, differences between mean shifts were 0.32 V off, where 0.25 was allowed and predicting no change gives 0.44. That supports a large change's direction, and not its size. The other quantities are unchecked. No measured shift was compared for Ca. No measured shift was compared for Lu.", "limits": "There is no silicon channel, gate metal or fixed charge, and the layer was put at the interface by hand. The potentials have no explicit long-range electrostatics. PET-MAD's energies favour large dipoles more than r²SCAN's do, so it probably exaggerates differences between layers. The slab's free faces can set its gap. The melt's height is fixed by an assumed volume for each oxide, which the added thickness mostly repeats.", "note": "This is one small glass. Its step scatters from glass to glass by 0.6 to 1.2 V, depending on the layer, so only the mean of many is a prediction. A state's shares are as the DFT code divides it among the atoms, and another division would give other shares.", "zero_of_the_shifts": "The blank only adds HfO₂ to HfO₂, which should shift nothing, yet its vacuum step lies 0.26 ± 0.05 V from that of the stack with no layer, for an unknown cause. So the zero of these shifts is unsure by about that much, and those from the blank were mostly more negative than the measured ones.", "threshold_shift_of_all_cells_V": {"mean": -0.442, "standard_error": 0.078, "cells": 128, "mean_from_the_stack_with_no_layer": -0.178}, "r2SCAN": {"vacuum_step_hafnia_less_silica_eV": -1.194, "slab_gap_eV": 4.097, "highest_filled_state_shares": {"O": 0.95, "Si": 0.0, "Hf": 0.04, "Lu": 0.01, "Ca": 0.0}, "lowest_empty_state_shares": {"O": 0.55, "Si": 0.04, "Hf": 0.24, "Lu": 0.16, "Ca": 0.01}, "threshold_shift_V": -0.75, "largest_force_left_eV_per_angstrom": 0.116, "dopants": {"Ca": {"effective_coordination_number": 5.51, "oxygen_bond_angstrom": 2.413, "share_of_its_oxygens_on_Si": 0.3, "share_of_its_oxygens_on_Hf": 0.7}, "Lu": {"effective_coordination_number": 4.96, "oxygen_bond_angstrom": 2.18, "share_of_its_oxygens_on_Si": 0.5, "share_of_its_oxygens_on_Hf": 0.5}}, "Si_O_Si_bridges": 41, "oxygens_on_one_Si": 14, "O_O_bonds": 0}, "structure_from_the_learned_potentials": {"cell_angstrom": [10.5, 10.5, 29.0], "elements": "O O O O O Si Si O Si Si Si Si O O O O O O Si O O O Si O Si Si O Si Si O O O O O O Si O O O O Si O O O O Si Si Si O O O Si Si Si O O O O O O O Si O O O Si O O Si Si O O Hf Hf O Hf Hf O Hf O O O O O Hf O O O O Hf O O Hf Hf Hf Hf Hf O Hf O O Hf Hf O O O O O O O O Hf O O Hf O Hf O O O O O Hf O O Hf O O O O O Hf O O O O Hf O Hf O O O Hf O O O O O Lu Lu Lu Ca Ca Lu O O O Lu Lu O O O O", "tags": "1110001010101101001111000100110001011100111010110101001111011100011100002121211222111211111221211111222121112222222222212111111221222111211212221111111111111111111", "positions_angstrom": [[7.409, 0.635, 9.878], [1.134, 7.901, 9.661], [9.438, 8.644, 12.946], [3.056, 2.138, 5.33], [9.836, 2.84, 7.622], [6.588, 8.017, 8.579], [9.088, 7.142, 13.454], [6.633, 6.939, 7.375], [2.698, 8.246, 9.374], [5.746, 5.693, 6.887], [6.15, 3.614, 11.245], [9.728, 3.36, 6.068], [9.273, 9.442, 10.46], [1.101, 9.925, 13.596], [7.892, 8.933, 8.425], [9.794, 0.815, 12.047], [4.562, 0.267, 6.497], [6.863, 2.815, 7.562], [7.825, 6.236, 10.85], [1.647, 1.688, 12.157], [7.96, 3.156, 14.044], [6.796, 7.182, 9.98], [1.737, 2.535, 6.163], [1.404, 1.349, 7.239], [3.181, 6.99, 6.743], [0.42, 6.444, 9.935], [0.522, 5.616, 8.572], [4.098, 9.515, 7.364], [9.082, 9.887, 12.0], [4.11, 9.439, 13.45], [2.936, 9.624, 8.515], [5.341, 8.984, 8.253], [10.031, 4.957, 6.193], [10.113, 3.356, 11.643], [1.696, 6.51, 6.341], [0.252, 1.958, 11.314], [3.442, 8.461, 10.813], [10.347, 6.111, 13.275], [3.284, 7.019, 8.377], [5.412, 4.876, 8.248], [1.402, 0.982, 13.636], [0.51, 1.642, 9.747], [6.59, 2.171, 11.913], [1.871, 3.975, 6.932], [5.089, 4.35, 12.201], [6.883, 3.196, 5.968], [1.406, 5.804, 12.76], [7.546, 10.015, 16.748], [3.531, 8.483, 6.241], [1.694, 4.406, 13.479], [0.426, 2.668, 5.208], [4.509, 9.092, 11.878], [5.512, 3.273, 8.363], [0.095, 1.511, 8.195], [9.341, 6.473, 10.314], [8.69, 7.206, 15.0], [1.303, 5.796, 11.135], [7.899, 6.582, 12.465], [6.562, 4.777, 5.838], [0.266, 1.82, 14.462], [7.476, 10.198, 12.356], [8.534, 10.149, 9.2], [9.449, 0.382, 8.097], [4.343, 6.039, 6.162], [8.344, 2.953, 5.36], [6.622, 0.673, 11.304], [5.446, 2.959, 9.918], [7.302, 4.687, 10.802], [0.892, 5.282, 7.033], [4.426, 1.811, 6.121], [4.299, 2.592, 7.544], [5.72, 2.302, 5.272], [7.435, 1.921, 23.362], [8.987, 4.44, 17.52], [2.182, 0.778, 23.782], [9.801, 7.5, 16.782], [3.934, 1.928, 23.362], [5.433, 10.139, 20.23], [0.585, 1.771, 19.812], [2.179, 6.032, 23.79], [0.431, 3.181, 21.783], [9.182, 8.471, 23.731], [3.974, 0.468, 18.164], [2.6, 9.888, 16.342], [0.468, 6.66, 19.781], [5.686, 0.778, 23.785], [1.019, 7.389, 15.832], [3.555, 8.262, 18.697], [2.205, 5.786, 20.124], [7.64, 2.011, 19.228], [7.038, 0.226, 18.134], [0.429, 5.707, 21.975], [3.929, 7.182, 23.36], [4.072, 6.375, 19.541], [9.182, 9.839, 22.253], [3.485, 1.307, 16.29], [5.36, 9.289, 18.513], [5.585, 5.15, 20.188], [7.345, 6.027, 19.666], [0.479, 8.295, 18.605], [9.179, 6.03, 23.792], [0.431, 1.924, 23.363], [5.683, 9.842, 22.257], [6.242, 8.989, 16.577], [5.681, 6.034, 23.789], [7.086, 4.306, 16.456], [8.988, 9.329, 16.882], [0.122, 5.838, 17.96], [7.434, 0.456, 21.965], [5.681, 3.22, 23.737], [9.182, 3.216, 23.745], [2.181, 9.845, 22.253], [2.178, 8.473, 23.726], [0.431, 8.433, 21.773], [7.432, 7.178, 23.362], [0.431, 0.46, 21.967], [9.181, 4.588, 22.27], [7.441, 3.179, 21.784], [5.678, 8.474, 23.732], [0.772, 0.672, 18.107], [3.932, 8.434, 21.773], [5.725, 2.261, 19.606], [2.012, 9.585, 18.316], [7.856, 4.077, 19.197], [7.395, 0.338, 15.346], [7.098, 2.47, 15.57], [2.252, 2.742, 16.621], [7.436, 8.428, 21.775], [3.931, 5.706, 21.977], [8.161, 6.386, 17.776], [3.935, 0.46, 21.969], [5.682, 4.594, 22.267], [2.183, 3.219, 23.737], [5.599, 7.962, 12.257], [10.37, 3.168, 18.582], [4.121, 4.948, 14.925], [0.43, 7.18, 23.359], [2.194, 10.38, 20.173], [4.023, 1.433, 20.035], [9.18, 0.773, 23.783], [9.142, 1.131, 20.164], [7.434, 5.706, 21.976], [2.179, 4.592, 22.266], [3.933, 3.181, 21.78], [2.831, 1.245, 14.363], [3.939, 5.633, 17.766], [5.588, 7.14, 14.817], [2.535, 6.889, 13.21], [9.934, 3.716, 13.73], [6.186, 9.009, 14.247], [2.272, 8.646, 14.607], [2.009, 5.063, 16.39], [3.666, 3.172, 13.598], [5.491, 5.672, 16.312], [5.169, 10.456, 11.233], [2.433, 2.535, 19.77], [5.109, 2.142, 15.507], [4.627, 6.209, 13.22], [0.183, 2.073, 16.624], [9.204, 6.079, 20.387], [5.961, 7.457, 19.147], [10.191, 4.12, 15.913], [8.411, 2.251, 17.201]]}, "structure_after_r2SCAN": {"cell_angstrom": [10.5, 10.5, 29.0], "elements": "O O O O O Si Si O Si Si Si Si O O O O O O Si O O O Si O Si Si O Si Si O O O O O O Si O O O O Si O O O O Si Si Si O O O Si Si Si O O O O O O O Si O O O Si O O Si Si O O Hf Hf O Hf Hf O Hf O O O O O Hf O O O O Hf O O Hf Hf Hf Hf Hf O Hf O O Hf Hf O O O O O O O O Hf O O Hf O Hf O O O O O Hf O O Hf O O O O O Hf O O O O Hf O Hf O O O Hf O O O O O Lu Lu Lu Ca Ca Lu O O O Lu Lu O O O O", "tags": "1110001010101101001111000100110001011100111010110101001111011100011100002121211222111211111221211111222121112222222222212111111221222111211212221111111111111111111", "positions_angstrom": [[7.401, 0.685, 9.829], [1.124, 7.941, 9.621], [9.347, 8.789, 13.008], [3.056, 2.138, 5.33], [9.836, 2.84, 7.622], [6.588, 8.017, 8.579], [9.129, 7.237, 13.432], [6.633, 6.939, 7.375], [2.697, 8.254, 9.365], [5.746, 5.693, 6.887], [6.178, 3.682, 11.231], [9.728, 3.36, 6.068], [9.253, 9.492, 10.48], [1.113, 10.044, 13.591], [7.892, 8.933, 8.425], [9.766, 0.93, 12.017], [4.562, 0.267, 6.497], [6.863, 2.815, 7.562], [7.868, 6.269, 10.843], [1.667, 1.747, 12.095], [8.023, 3.353, 13.977], [6.812, 7.18, 9.974], [1.737, 2.535, 6.163], [1.404, 1.349, 7.239], [3.181, 6.99, 6.743], [0.447, 6.474, 9.917], [0.522, 5.616, 8.572], [4.098, 9.515, 7.364], [9.058, 10.005, 11.999], [4.135, 9.572, 13.381], [2.936, 9.624, 8.515], [5.341, 8.984, 8.253], [10.031, 4.957, 6.193], [10.178, 3.461, 11.596], [1.696, 6.51, 6.341], [0.265, 2.036, 11.286], [3.449, 8.502, 10.792], [10.435, 6.29, 13.176], [3.284, 7.019, 8.377], [5.412, 4.876, 8.248], [1.452, 1.1, 13.593], [0.516, 1.67, 9.732], [6.611, 2.244, 11.903], [1.871, 3.975, 6.932], [5.137, 4.459, 12.177], [6.883, 3.196, 5.968], [1.5, 5.956, 12.712], [7.607, 10.207, 16.67], [3.531, 8.483, 6.241], [1.769, 4.566, 13.46], [0.426, 2.668, 5.208], [4.519, 9.202, 11.81], [5.512, 3.273, 8.363], [0.095, 1.511, 8.195], [9.378, 6.518, 10.312], [8.819, 7.208, 14.997], [1.396, 5.868, 11.09], [7.945, 6.633, 12.457], [6.562, 4.777, 5.838], [0.331, 1.971, 14.406], [7.446, 10.314, 12.319], [8.522, 10.162, 9.194], [9.449, 0.382, 8.097], [4.343, 6.039, 6.162], [8.344, 2.953, 5.36], [6.602, 0.768, 11.243], [5.455, 2.996, 9.926], [7.356, 4.717, 10.782], [0.892, 5.282, 7.033], [4.426, 1.811, 6.121], [4.299, 2.592, 7.544], [5.72, 2.302, 5.272], [7.543, 2.329, 23.313], [9.078, 4.641, 17.438], [2.29, 1.185, 23.732], [9.897, 7.675, 16.718], [4.043, 2.336, 23.313], [5.548, 10.47, 20.172], [0.7, 2.018, 19.778], [2.287, 6.439, 23.74], [0.54, 3.589, 21.734], [9.29, 8.879, 23.682], [4.055, 0.705, 18.106], [2.687, 10.039, 16.313], [0.575, 6.857, 19.693], [5.795, 1.185, 23.736], [1.117, 7.534, 15.769], [3.652, 8.525, 18.726], [2.316, 6.01, 20.07], [7.749, 2.227, 19.142], [7.157, 0.428, 18.071], [0.538, 6.114, 21.926], [4.038, 7.589, 23.31], [4.174, 6.641, 19.481], [9.291, 10.246, 22.204], [3.563, 1.472, 16.219], [5.454, 9.547, 18.497], [5.682, 5.42, 20.134], [7.443, 6.235, 19.582], [0.592, 8.503, 18.542], [9.288, 6.437, 23.743], [0.54, 2.332, 23.313], [5.792, 10.25, 22.208], [6.261, 9.23, 16.514], [5.79, 6.441, 23.74], [7.159, 4.498, 16.384], [9.036, 9.485, 16.778], [0.221, 6.032, 17.893], [7.543, 0.864, 21.915], [5.79, 3.627, 23.688], [9.291, 3.624, 23.696], [2.289, 10.253, 22.204], [2.287, 8.88, 23.676], [0.539, 8.84, 21.723], [7.541, 7.586, 23.312], [0.539, 0.867, 21.918], [9.29, 4.996, 22.221], [7.55, 3.587, 21.734], [5.786, 8.881, 23.682], [0.871, 0.905, 18.068], [4.041, 8.841, 21.724], [5.828, 2.548, 19.462], [2.103, 9.82, 18.297], [7.92, 4.297, 19.089], [7.472, 0.541, 15.276], [7.163, 2.669, 15.498], [2.353, 2.93, 16.498], [7.545, 8.836, 21.726], [4.039, 6.113, 21.927], [8.255, 6.597, 17.702], [4.044, 0.867, 21.92], [5.79, 5.001, 22.218], [2.292, 3.626, 23.688], [5.66, 8.128, 12.17], [10.427, 3.372, 18.528], [4.253, 5.177, 14.904], [0.538, 7.588, 23.31], [2.292, 10.696, 20.123], [4.13, 1.743, 19.949], [9.289, 1.18, 23.734], [9.249, 1.341, 20.103], [7.542, 6.113, 21.926], [2.287, 5.0, 22.217], [4.042, 3.589, 21.731], [2.889, 1.364, 14.302], [4.044, 5.92, 17.701], [5.791, 7.328, 14.708], [2.636, 7.03, 13.159], [10.013, 3.88, 13.676], [6.225, 9.247, 14.172], [2.352, 8.799, 14.568], [2.119, 5.268, 16.307], [3.731, 3.354, 13.653], [5.641, 5.943, 16.276], [5.14, 10.574, 11.146], [2.529, 2.823, 19.689], [5.176, 2.3, 15.417], [4.756, 6.361, 13.163], [0.269, 2.265, 16.566], [9.322, 6.224, 20.283], [6.085, 7.717, 19.081], [10.294, 4.302, 15.844], [8.501, 2.459, 17.113]]}, "run_times": ["melt and quench of 2 cells with the learned potential PET-MAD, 64 runs (163 atoms): 2,431 to 6,362 s each on 4 vCPUs (AMD EPYC, Intel Xeon).", "r²SCAN relaxation, 128 runs (163 atoms): 152 to 1,458 s each on 16 vCPUs (AMD EPYC, Intel Xeon).", "HSE06 single point, 4 runs (163 atoms): 861 to 1,273 s each on 16 vCPUs (AMD EPYC, Intel Xeon)."]}